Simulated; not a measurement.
{"material": "LaScO₃/LaSc₀.₇₅Lu₀.₂₅O₃ on LaScO₃(001)", "family": "junctions of perovskite oxides", "design": {"substrate": "LaScO3", "face": "001", "first": "LaScO3", "second": "LaSc0.75Lu0.25O3"}, "junction": "LaScO₃/LaSc₀.₇₅Lu₀.₂₅O₃ on LaScO₃(001)", "structure": "perovskite", "substrate": "LaScO₃", "face": "(001)", "method": {"program": "dft", "version": "0.2.0 for most permittivities and relaxations of superlattices", "settings": "PAW at 520 eV. Each layer is relaxed in r²SCAN as a strained bulk crystal. Its band edges are those of a dielectric-dependent hybrid, which is PBE0 with its share of exact exchange set once to the inverse of the layer's electronic permittivity in r²SCAN. r²SCAN adds the shifts from a finer k-mesh and from spin–orbit coupling. The potentials at the atoms of an r²SCAN superlattice line up the two layers, whose middles are held while the interfaces relax, and the barriers are the mean of its two interfaces'."}, "check_against_measurements": {"summary": "The barrier for holes was compared with five measured junctions (Schafranek et al., 2011; Treske et al., 2015; Baniecki et al., 2017; Kim et al., 2019; Hoffmann et al., 2026), which are too few for a verdict. Two of the five are photoemission values that their authors think 0.3 and 0.4 eV too small, and two more junctions were left out since laboratories disagree. Its mean error was 0.58 eV in a value, more than the measured values' mean size of 0.34 eV, and 0.43 eV in a change between two junctions, which beats predicting no change (0.73 eV) only through one of the five. Two barriers calculated as 1.1 eV were measured as 0.16 and 0.30 eV, and one calculated as −0.54 eV as 0.15 eV. HSE06, which hadn't been chosen beforehand, did better on the same five, with 0.37 eV in a value and 0.16 eV in a change. The barrier for electrons did worse than predicting no change, with a mean error of 1.2 eV on six junctions, whose values were derived from valence offsets and gaps, or from tunnelling fits that their authors call underestimates (Kim et al., 2017 and 2019; Cho et al., 2021). Alloys and the gaps are unchecked.", "properties": {"barrier for holes": {"bar": "missed, with too few cases, an error in a change of 0.43 eV, against a bar of 0.35 and 0.73 for predicting no change, and an error in a value of 0.58 eV, against a bar of 0.17", "least_change_taken_as_resolved": "0.75 eV"}}, "failed": {"barrier for electrons": "an error in a change of 0.83 eV, against a bar of 0.13 and 0.27 for predicting no change"}}, "warnings": "An alloy is one small ordered cell, the interfaces are undoped, and the atoms don't vibrate. Whether a layer could be grown, or would relax its strain, separate or take another structure, is untested. Each bulk layer keeps a centre of inversion, so a ferroelectric is calculated unpolarised. The superlattice's free planes can polarise. In five junctions with a titanate, barring their moves in the plane changed the r²SCAN line-up by up to 0.05 eV. Relaxed in the DFT code's r²SCAN, eleven alloys' lattice constants lay from 0.1% below to 0.8% above the interpolated ones, so an alloy's strains can be out by that much. Two B cations in equal amounts are in rock-salt order, whose gap may be far from a random alloy's. The layers share an AO plane at one interface and a BO₂ plane at the other, and the barriers are the mean of the two. Those planes leave no charge even where the cations' valences differ, so any electron gas is left out.", "definitions": "The barrier for electrons is the second layer's conduction edge less the first's, and that for holes is the first's valence edge less the second's. Of the four methods, the last is the result, and the only one that the check against measurements speaks of. The substrate only sets the lattice in the plane. Strain is positive under tension, against a lattice that in an alloy is interpolated linearly between calculated ones.", "barriers_from_the_first_layer_into_the_second_eV": {"r²SCAN": {"electrons": 0.127, "holes": -0.31}, "HSE06": {"electrons": 0.132, "holes": -0.111}, "dielectric-dependent hybrid": {"electrons": 0.144, "holes": -0.109}, "that hybrid with spin–orbit coupling": {"electrons": 0.143, "holes": -0.285}}, "calculated_alignment": "staggered (type II)", "layers": [{"material": "LaScO₃", "is_an_ordered_model_of_an_alloy": false, "strains_along_the_cell_vectors_in_the_plane_percent": [0.0, 0.0], "principal_strains_in_the_plane_percent": [0.0, 0.0], "strain_along_the_growth_percent": -0.12, "mean_bonds_A": {"Sc–O": 2.104}, "mean_B_O_B_angles_degrees": {"in the plane": 149.3, "across the plane": 147.5}, "electronic_permittivity_r2scan": 4.64, "share_of_exact_exchange": 0.216, "orbitals_of_the_edges_r2scan": {"valence": {"O 2p": 0.96, "La 5p": 0.011, "La 5d": 0.019, "La 4f": 0.006}, "conduction": {"O 2p": 0.022, "Sc 3d": 0.63, "La 5d": 0.099, "La 4f": 0.249}}, "gap_eV": {"r²SCAN": 4.437, "HSE06": 5.776, "dielectric-dependent hybrid": 6.172, "that hybrid with spin–orbit coupling": 6.168}, "structure_before_relaxing_A": {"symbols": ["O", "O", "O", "O", "O", "O", "O", "O", "O", "O", "O", "O", "Sc", "Sc", "Sc", "Sc", "La", "La", "La", "La"], "cell": [[5.733, 0.0, 0.0], [0.0, 5.733, 0.0], [0.0, 0.0, 8.107]], "positions": [[1.289925, 1.576575, -0.202692], [4.156425, 1.289925, 0.202692], [1.576575, 4.443075, -0.202692], [4.443075, 4.156425, 0.202692], [0.286626, 0.0, 2.02675], [2.579874, 2.8665, 2.02675], [1.289925, 1.576575, 4.256192], [4.156425, 1.289925, 3.850808], [1.576575, 4.443075, 4.256192], [4.443075, 4.156425, 3.850808], [-0.286626, 0.0, 6.08025], [3.153126, 2.8665, 6.08025], [0.0, 0.0, 0.0], [2.8665, 2.8665, 0.0], [0.0, 0.0, 4.0535], [2.8665, 2.8665, 4.0535], [2.8665, 0.0, 2.02675], [0.0, 2.8665, 2.02675], [2.8665, 0.0, 6.08025], [0.0, 2.8665, 6.08025]]}, "structure_after_relaxing_A": {"symbols": ["O", "O", "O", "O", "O", "O", "O", "O", "O", "O", "O", "O", "Sc", "Sc", "Sc", "Sc", "La", "La", "La", "La"], "cell": [[5.733, 0.0, 0.0], [0.0, 5.733, 0.0], [0.0, 0.0, 8.097501]], "positions": [[1.182107, 1.69116, 7.6738], [4.048607, 1.17534, 0.423701], [1.684393, 4.55766, 7.6738], [4.550893, 4.04184, 0.423701], [0.56364, 0.175148, 2.024375], [2.30286, 3.041648, 2.024375], [1.182107, 1.69116, 4.472452], [4.048607, 1.17534, 3.625049], [1.684393, 4.55766, 4.472452], [4.550893, 4.04184, 3.625049], [5.16936, -0.175148, 6.073126], [3.43014, 2.691352, 6.073126], [0.0, 0.0, -0.0], [2.8665, 2.8665, -0.0], [0.0, 0.0, 4.048751], [2.8665, 2.8665, 4.048751], [2.921745, -0.229547, 2.024375], [-0.055245, 2.636953, 2.024375], [2.811255, 0.229547, 6.073126], [0.055245, 3.096047, 6.073126]]}}, {"material": "LaSc₀.₇₅Lu₀.₂₅O₃", "is_an_ordered_model_of_an_alloy": true, "strains_along_the_cell_vectors_in_the_plane_percent": [-0.78, -0.78], "principal_strains_in_the_plane_percent": [-0.78, -0.78], "strain_along_the_growth_percent": 0.68, "mean_bonds_A": {"Sc–O": 2.107, "Lu–O": 2.178}, "warning": "The spin–orbit shift of a valence edge with Lu 4f in it is r²SCAN's, and is too large. In LaLuO₃ the DFT code gives 0.21 eV in r²SCAN, and 0.04 eV in the hybrid itself.", "mean_B_O_B_angles_degrees": {"in the plane": 147.2, "across the plane": 146.6}, "electronic_permittivity_r2scan": 4.58, "share_of_exact_exchange": 0.218, "orbitals_of_the_edges_r2scan": {"valence": {"O 2p": 0.741, "Lu 4f": 0.227, "La 5d": 0.015, "La 4f": 0.005}, "conduction": {"O 2p": 0.022, "Sc 3d": 0.561, "Lu 5d": 0.049, "La 5d": 0.097, "La 4f": 0.269}}, "gap_eV": {"r²SCAN": 4.253, "HSE06": 5.797, "dielectric-dependent hybrid": 6.206, "that hybrid with spin–orbit coupling": 6.027}, "structure_before_relaxing_A": {"symbols": ["O", "O", "O", "O", "O", "O", "O", "O", "O", "O", "O", "O", "Sc", "Sc", "Sc", "Lu", "La", "La", "La", "La"], "cell": [[5.733, 0.0, 0.0], [0.0, 5.733, 0.0], [0.0, 0.0, 8.210426]], "positions": [[1.289925, 1.576575, -0.205244], [4.156425, 1.289925, 0.205244], [1.576575, 4.443075, -0.205244], [4.443075, 4.156425, 0.205244], [0.286674, 0.0, 2.052607], [2.579826, 2.8665, 2.052607], [1.289925, 1.576575, 4.310457], [4.156425, 1.289925, 3.899969], [1.576575, 4.443075, 4.310457], [4.443075, 4.156425, 3.899969], [-0.286674, 0.0, 6.15782], [3.153174, 2.8665, 6.15782], [0.0, 0.0, 0.0], [2.8665, 2.8665, 0.0], [0.0, 0.0, 4.105213], [2.8665, 2.8665, 4.105213], [2.8665, 0.0, 2.052607], [0.0, 2.8665, 2.052607], [2.8665, 0.0, 6.15782], [0.0, 2.8665, 6.15782]]}, "structure_after_relaxing_A": {"symbols": ["O", "O", "O", "O", "O", "O", "O", "O", "O", "O", "O", "O", "Sc", "Sc", "Sc", "Lu", "La", "La", "La", "La"], "cell": [[5.733, 0.0, 0.0], [0.0, 5.733, 0.0], [-0.022899, -0.01094, 8.227886]], "positions": [[1.168824, 1.66856, 7.793691], [4.05781, 1.18213, 0.4399], [1.652291, 4.53993, 7.787986], [4.541277, 4.0535, 0.434195], [0.580759, 0.186626, 2.047204], [2.272425, 3.056554, 2.005376], [1.086947, 1.697834, 4.584704], [4.03476, 1.104011, 3.630652], [1.675341, 4.618049, 4.597234], [4.623154, 4.024226, 3.643182], [5.129342, -0.197565, 6.180682], [3.437675, 2.665506, 6.22251], [-0.0, -0.0, 0.0], [2.8665, 2.8665, 0.0], [-0.01145, -0.00547, 4.113943], [2.85505, 2.86103, 4.113943], [2.927797, -0.230286, 2.016928], [-0.066192, 2.620062, 2.026605], [2.782303, 0.219346, 6.210958], [0.043293, 3.101998, 6.201281]]}}], "superlattice": {"thicknesses_A": {"LaSc₀.₇₅Lu₀.₂₅O₃": 22.6, "LaScO₃": 26.3}, "atoms_held": [1, 3, 6, 8, 11, 14, 17, 20, 23, 26, 29, 31, 34, 36, 39, 42, 45, 48, 51, 53, 56, 59, 63, 66, 70, 73, 76, 79, 82, 85, 89, 92, 95, 98, 102, 105, 108, 111, 115, 118], "structure_before_relaxing_A": {"symbols": ["O", "O", "O", "O", "O", "O", "O", "O", "O", "O", "O", "O", "O", "O", "O", "O", "O", "O", "O", "O", "O", "O", "O", "O", "O", "O", "O", "O", "O", "O", "O", "O", "O", "Sc", "Sc", "Sc", "Sc", "Sc", "Sc", "Sc", "Sc", "Lu", "Lu", "Lu", "La", "La", "La", "La", "La", "La", "La", "La", "La", "La", "La", "O", "O", "O", "O", "O", "O", "O", "O", "O", "O", "O", "O", "O", "O", "O", "O", "O", "O", "O", "O", "O", "O", "O", "O", "O", "O", "O", "O", "O", "O", "O", "O", "O", "O", "O", "O", "O", "O", "O", "Sc", "Sc", "Sc", "Sc", "Sc", "Sc", "Sc", "Sc", "Sc", "Sc", "Sc", "Sc", "Sc", "La", "La", "La", "La", "La", "La", "La", "La", "La", "La", "La", "La", "La"], "cell": [[5.733, 0.0, 0.0], [0.0, 5.733, 0.0], [-0.062972, -0.030085, 48.943565]], "positions": [[1.128751, 1.649415, 48.50937], [1.168824, 1.66856, 7.793691], [1.145925, 1.65762, 16.021577], [4.034911, 1.17119, 8.667786], [4.012012, 1.16025, 16.895672], [1.612218, 4.520785, 48.503665], [1.652291, 4.53993, 7.787986], [1.629392, 4.52899, 16.015872], [4.518378, 4.04256, 8.662081], [4.495479, 4.03162, 16.889967], [0.580759, 0.186626, 2.047204], [0.55786, 0.175686, 10.27509], [0.534961, 0.164746, 18.502976], [2.272425, 3.056554, 2.005376], [2.249526, 3.045614, 10.233262], [2.226627, 3.034674, 18.461148], [1.086947, 1.697834, 4.584704], [1.064048, 1.686894, 12.81259], [1.041149, 1.675954, 21.040476], [4.03476, 1.104011, 3.630652], [4.011861, 1.093071, 11.858538], [3.988962, 1.082131, 20.086424], [1.675341, 4.618049, 4.597234], [1.652442, 4.607109, 12.82512], [1.629543, 4.596169, 21.053006], [4.623154, 4.024226, 3.643182], [4.600255, 4.013286, 11.871068], [4.577356, 4.002346, 20.098954], [5.129342, 5.535435, 6.180682], [5.106443, 5.524495, 14.408568], [3.437675, 2.665506, 6.22251], [3.414776, 2.654566, 14.450396], [3.391877, 2.643626, 22.678282], [0.0, -0.0, -0.0], [5.710101, 5.72206, 8.227886], [5.687202, 5.71112, 16.455772], [2.843601, 2.85556, 8.227886], [2.820702, 2.84462, 16.455772], [5.72155, 5.72753, 4.113943], [5.698651, 5.71659, 12.341829], [5.675752, 5.70565, 20.569715], [2.85505, 2.86103, 4.113943], [2.832151, 2.85009, 12.341829], [2.809252, 2.83915, 20.569715], [2.927797, 5.502714, 2.016928], [2.904898, 5.491774, 10.244814], [2.881999, 5.480834, 18.4727], [5.666808, 2.620062, 2.026605], [5.643909, 2.609122, 10.254491], [5.62101, 2.598182, 18.482377], [2.782303, 0.219346, 6.210958], [2.759404, 0.208406, 14.438844], [0.043293, 3.101998, 6.201281], [0.020394, 3.091058, 14.429167], [-0.002505, 3.080118, 22.657053], [1.119135, 1.661075, 24.227361], [1.119135, 1.661075, 32.324862], [1.119135, 1.661075, 40.422363], [3.985635, 1.145255, 25.074763], [3.985635, 1.145255, 33.172264], [3.985635, 1.145255, 41.269765], [4.048607, 1.17534, 0.423701], [1.621421, 4.527575, 24.227361], [1.621421, 4.527575, 32.324862], [1.621421, 4.527575, 40.422363], [4.487921, 4.011755, 25.074763], [4.487921, 4.011755, 33.172264], [4.487921, 4.011755, 41.269765], [4.550893, 4.04184, 0.423701], [0.500668, 0.145063, 26.675437], [0.500668, 0.145063, 34.772938], [0.500668, 0.145063, 42.870439], [2.239888, 3.011563, 26.675437], [2.239888, 3.011563, 34.772938], [2.239888, 3.011563, 42.870439], [1.119135, 1.661075, 29.123514], [1.119135, 1.661075, 37.221015], [1.119135, 1.661075, 45.318516], [3.985635, 1.145255, 28.276111], [3.985635, 1.145255, 36.373612], [3.985635, 1.145255, 44.471113], [1.621421, 4.527575, 29.123514], [1.621421, 4.527575, 37.221015], [1.621421, 4.527575, 45.318516], [4.487921, 4.011755, 28.276111], [4.487921, 4.011755, 36.373612], [4.487921, 4.011755, 44.471113], [5.106388, 5.527767, 22.626687], [5.106388, 5.527767, 30.724188], [5.106388, 5.527767, 38.821689], [5.106388, 5.527767, 46.91919], [3.367168, 2.661267, 30.724188], [3.367168, 2.661267, 38.821689], [3.367168, 2.661267, 46.91919], [5.670028, 5.702915, 24.651062], [5.670028, 5.702915, 32.748563], [5.670028, 5.702915, 40.846064], [2.803528, 2.836415, 24.651062], [2.803528, 2.836415, 32.748563], [2.803528, 2.836415, 40.846064], [2.8665, 2.8665, -0.0], [5.670028, 5.702915, 28.699813], [5.670028, 5.702915, 36.797314], [5.670028, 5.702915, 44.894815], [2.803528, 2.836415, 28.699813], [2.803528, 2.836415, 36.797314], [2.803528, 2.836415, 44.894815], [2.858773, 5.473368, 26.675437], [2.858773, 5.473368, 34.772938], [2.858773, 5.473368, 42.870439], [5.614783, 2.606868, 26.675437], [5.614783, 2.606868, 34.772938], [5.614783, 2.606868, 42.870439], [2.748283, 0.199462, 22.626687], [2.748283, 0.199462, 30.724188], [2.748283, 0.199462, 38.821689], [2.748283, 0.199462, 46.91919], [-0.007727, 3.065962, 30.724188], [-0.007727, 3.065962, 38.821689], [-0.007727, 3.065962, 46.91919]]}, "structure_after_relaxing_A": {"symbols": ["O", "O", "O", "O", "O", "O", "O", "O", "O", "O", "O", "O", "O", "O", "O", "O", "O", "O", "O", "O", "O", "O", "O", "O", "O", "O", "O", "O", "O", "O", "O", "O", "O", "Sc", "Sc", "Sc", "Sc", "Sc", "Sc", "Sc", "Sc", "Lu", "Lu", "Lu", "La", "La", "La", "La", "La", "La", "La", "La", "La", "La", "La", "O", "O", "O", "O", "O", "O", "O", "O", "O", "O", "O", "O", "O", "O", "O", "O", "O", "O", "O", "O", "O", "O", "O", "O", "O", "O", "O", "O", "O", "O", "O", "O", "O", "O", "O", "O", "O", "O", "O", "Sc", "Sc", "Sc", "Sc", "Sc", "Sc", "Sc", "Sc", "Sc", "Sc", "Sc", "Sc", "Sc", "La", "La", "La", "La", "La", "La", "La", "La", "La", "La", "La", "La", "La"], "cell": [[5.733, 0.0, 0.0], [0.0, 5.733, 0.0], [-0.062972, -0.030085, 48.943565]], "positions": [[1.124544, 1.654051, 48.513342], [1.168824, 1.66856, 7.793691], [1.146041, 1.657622, 16.018614], [4.034911, 1.17119, 8.667786], [4.012882, 1.160655, 16.890756], [1.619547, 4.527103, 48.507663], [1.652291, 4.53993, 7.787986], [1.62918, 4.528448, 16.012783], [4.518378, 4.04256, 8.662081], [4.494621, 4.032243, 16.885463], [0.583907, 0.186447, 2.052635], [0.55786, 0.175686, 10.27509], [0.537778, 0.163389, 18.494683], [2.272516, 3.057971, 2.002885], [2.249526, 3.045614, 10.233262], [2.224796, 3.034209, 18.454541], [1.087915, 1.697644, 4.586348], [1.064048, 1.686894, 12.81259], [1.044793, 1.673765, 21.031941], [4.035608, 1.105231, 3.626482], [4.011861, 1.093071, 11.858538], [3.994169, 1.085765, 20.074978], [1.673811, 4.616572, 4.599532], [1.652442, 4.607109, 12.82512], [1.631471, 4.595255, 21.043448], [4.622516, 4.025793, 3.639922], [4.600255, 4.013286, 11.871068], [4.57638, 4.004443, 20.086621], [5.128197, 5.536109, 6.180976], [5.106443, 5.524495, 14.408568], [3.438775, 2.665532, 6.221674], [3.414776, 2.654566, 14.450396], [3.393744, 2.642242, 22.666688], [0.008153, -0.002341, 0.009913], [5.710101, 5.72206, 8.227886], [5.687328, 5.71058, 16.451601], [2.843601, 2.85556, 8.227886], [2.82081, 2.843992, 16.451798], [5.721534, 5.728344, 4.115027], [5.698651, 5.71659, 12.341829], [5.677021, 5.705064, 20.557416], [2.85509, 2.861885, 4.112562], [2.832151, 2.85009, 12.341829], [2.810265, 2.838612, 20.559214], [2.930108, 5.503281, 2.012112], [2.904898, 5.491774, 10.244814], [2.882986, 5.47983, 18.465924], [5.667435, 2.621147, 2.025591], [5.643909, 2.609122, 10.254491], [5.621561, 2.597718, 18.474786], [2.781608, 0.219734, 6.211052], [2.759404, 0.208406, 14.438844], [0.043788, 3.101958, 6.201429], [0.020394, 3.091058, 14.429167], [-0.001788, 3.079612, 22.644423], [1.118759, 1.655264, 24.241192], [1.119135, 1.661075, 32.324862], [1.119002, 1.661463, 40.423095], [3.983666, 1.141606, 25.100747], [3.985635, 1.145255, 33.172264], [3.985186, 1.145223, 41.269387], [4.05642, 1.182205, 0.428081], [1.612322, 4.519772, 24.240406], [1.621421, 4.527575, 32.324862], [1.621752, 4.528139, 40.423073], [4.481159, 4.014437, 25.093296], [4.487921, 4.011755, 33.172264], [4.488725, 4.011592, 41.269416], [4.546445, 4.046876, 0.427245], [0.495848, 0.14253, 26.681584], [0.500668, 0.145063, 34.772938], [0.499665, 0.146526, 42.870994], [2.237029, 3.008644, 26.689964], [2.239888, 3.011563, 34.772938], [2.241049, 3.012765, 42.869823], [1.116004, 1.660019, 29.126761], [1.119135, 1.661075, 37.221015], [1.118296, 1.663138, 45.315737], [3.982531, 1.141827, 28.288984], [3.985635, 1.145255, 36.373612], [3.984509, 1.144518, 44.472774], [1.621519, 4.527733, 29.127432], [1.621421, 4.527575, 37.221015], [1.622394, 4.529107, 45.315007], [4.487767, 4.007889, 28.2882], [4.487921, 4.011755, 36.373612], [4.489229, 4.012094, 44.473141], [5.084444, 5.513851, 22.616435], [5.105868, 5.526029, 30.728208], [5.106388, 5.527767, 38.821689], [5.109234, 5.527958, 46.924585], [3.366176, 2.6599, 30.728989], [3.367168, 2.661267, 38.821689], [3.367558, 2.662183, 46.916809], [5.658348, 5.703743, 24.656952], [5.670028, 5.702915, 32.748563], [5.669789, 5.703473, 40.846376], [2.805132, 2.832761, 24.672834], [2.803528, 2.836415, 32.748563], [2.804069, 2.836993, 40.845913], [2.86258, 2.868902, -0.005876], [5.668303, 5.700639, 28.705669], [5.670028, 5.702915, 36.797314], [5.669755, 5.704123, 44.896539], [2.802024, 2.834369, 28.708313], [2.803528, 2.836415, 36.797314], [2.803854, 2.837686, 44.893753], [2.852837, 5.470921, 26.691186], [2.858773, 5.473368, 34.772938], [2.857588, 5.474199, 42.870284], [5.613433, 2.603502, 26.687812], [5.614783, 2.606868, 34.772938], [5.61606, 2.607462, 42.870886], [2.737039, 0.197813, 22.656447], [2.749253, 0.19867, 30.727823], [2.748283, 0.199462, 38.821689], [2.750382, 0.200176, 46.914533], [-0.010022, 3.065244, 30.727738], [-0.007727, 3.065962, 38.821689], [-0.007285, 3.067199, 46.918488]]}}, "run_times": ["r²SCAN relaxation of a strained layer in the DFT code, 4 runs (20 atoms): 45 to 69 s each on 16 vCPUs (AMD EPYC, Intel Xeon).", "r²SCAN bands and permittivity of a strained layer in the DFT code, 2 runs (20 atoms): 61 to 112 s each on 16 vCPUs (AMD EPYC).", "r²SCAN, HSE06, dielectric-dependent hybrid and spin–orbit levels of a strained layer in the DFT code, 2 runs (20 atoms): 133 to 297 s each on 16 vCPUs (AMD EPYC).", "r²SCAN relaxation of the superlattice (120 atoms): 204 s on 16 vCPUs (AMD EPYC)."]}